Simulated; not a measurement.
{"formula": "Ag(PF6)2", "space_group": "P-1", "property": "electric field gradients and quadrupole couplings", "method": {"name": "r²SCAN+rVV10", "program": "dft", "known_error": "In our tests on 74 crystals, none a known magnet or with a U, 83 quadrupole couplings lay typically 10% from the measured ones, but small ones can be far off, and in four salts with nearly degenerate d orbitals Fe's Mössbauer splittings were mostly 1.6 to 3 times too large."}, "notes": ["The gradients are for atoms at rest. Vzz is the tensor's principal value of largest size. A site's number counts its element's sites in the structure's order.", "The gradients are those of the magnetic state, whose order, uneven filling of the orbitals or slight distortion can give a site a gradient or an asymmetry that the structure's symmetry forbids. Where it makes a site's atoms differ, the largest is given.", "The remaining notes are on the crystal's structure and ground state.", "Without a U, the gap in r²SCAN+rVV10 of a compound with moments on an open d shell can be several times too narrow.", "r²SCAN+rVV10 can choose the wrong magnetic order, or give one to a crystal that really has none."], "caution": "Some of these results are doubtful; see the notes after them.", "values": {"sites": {"Ag": {"Vzz_1e21_V_per_m2": -21.8, "asymmetry": 0.19, "Vzz_axis": "at 86° to its shortest bond (to F)"}, "P": {"Vzz_1e21_V_per_m2": -1.76, "asymmetry": 0.97}, "F1": {"Vzz_1e21_V_per_m2": 19.6, "asymmetry": 0.04}, "F2": {"Vzz_1e21_V_per_m2": 19.4, "asymmetry": 0.09}, "F3": {"Vzz_1e21_V_per_m2": 18.5, "asymmetry": 0.46}, "F4": {"Vzz_1e21_V_per_m2": 19.6, "asymmetry": 0.06}, "F5": {"Vzz_1e21_V_per_m2": 18.2, "asymmetry": 0.46}, "F6": {"Vzz_1e21_V_per_m2": 20.2, "asymmetry": 0.07}}}, "structure": {"cell": {"a": 4.921, "b": 4.998, "c": 8.105, "alpha": 75.05, "beta": 88.1, "gamma": 67.13}, "sites": [["Ag", "1a", 0, 0, 0], ["P", "2i", 0.2488, 0.5224, 0.735], ["F", "2i", 0.0923, 0.285, 0.2617], ["F", "2i", 0.1933, 0.3042, 0.6453], ["F", "2i", 0.2272, 0.2902, 0.9327], ["F", "2i", 0.2858, 0.7424, 0.5701], ["F", "2i", 0.314, 0.7239, 0.8593], ["F", "2i", 0.4019, 0.6772, 0.2344]], "relaxed_in": "r²SCAN+rVV10", "starting_structure": "a guess, made by putting other elements into another crystal's structure, and relaxing or resizing it with learned potentials"}, "ground_state": {"method": "r²SCAN+rVV10", "program": "dft", "energy_above_hull_meV_per_atom": 18, "magnetic_order": "ferromagnetic", "kind_of_order_is_decided_in_this_method": false}, "notes_on_the_results": {"notes": ["By Löwdin's projections, Ag's d orbitals hold 9.33 electrons, and dxy + dx²−y² − (dxz + dyz)/2 − dz² is −0.61, with z along the axis of Vzz. These counts move charge from anions to cations, so they compare only between sites with like neighbours, and to about 0.03 electron. A positive imbalance makes Vzz more positive, but uneven p orbitals, which aren't counted, often outweigh it.", "Where the asymmetry is near 1, Vzz's sign and axis say little.", "The remaining notes are on the crystal's structure and ground state.", "The magnetic order is undecided, since the lowest states are too close to rank with confidence."]}, "run_times": {"this_property": ["r²SCAN+rVV10 single point with electric field gradients (15 atoms, 224 k-points, spin-polarised): 39 s on 16 vCPUs (AMD EPYC).", "r²SCAN+rVV10 single point (15 atoms, 224 k-points, spin-polarised): 53 s on 16 vCPUs (AMD EPYC).", "Together these used 25 vCPU-minutes."]}}